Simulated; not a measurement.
{"formula": "La3MgC", "space_group": "Pm-3m", "property": "relaxed structure and formation energy", "method": {"name": "r²SCAN", "program": "dft", "known_error": "On alloys and other crystals with few anions or none in our tests, it missed measured formation enthalpies by 0.05 eV per atom and volumes by 1.5% on average. Its competing phases and elements may have used any of our builds. Put on one zero, their energies agreed within 0.13 meV per atom in nine of ten, but about one magnetic run in fifty ended in another state."}, "notes": ["A learned potential took the relaxation's first steps, and DFT finished it. No distortion of lower symmetry was looked for, except any that an order of spins or orbitals brings, so the crystal may be unstable against one.", "The hull is built from a list of measured and predicted phases of these elements, in the same method. Most of those were relaxed by a learned potential and then loosely by DFT, which in a few left the potential's cell as it was.", "The states at the Fermi level are averaged over about 0.1 eV.", "The formation energy is relative to double hcp La, hcp Mg and graphite.", "Our list of phases has no other structure of this formula, so none was compared."], "structure": {"cell": {"a": 5.303}, "sites": [["La", "3c", 0, 0.5, 0.5], ["Mg", "1a", 0, 0, 0], ["C", "1b", 0.5, 0.5, 0.5]], "relaxed_in": "r²SCAN", "before_relaxation": {"source": "a calculated one from the Alexandria database", "space_group": "Pm-3m", "cell": {"a": 5.283}, "sites": [["La", "3c", 0, 0.5, 0.5], ["Mg", "1a", 0, 0, 0], ["C", "1b", 0.5, 0.5, 0.5]]}}, "values": {"formation_energy_eV_per_atom": -0.131, "energy_above_hull_meV_per_atom": 53, "cohesive_energy_eV_per_atom": 4.35, "band_gap_eV": 0.0, "states_at_fermi_level_per_eV_per_atom": 1.33, "unenhanced_sommerfeld_coefficient_mJ_per_K2_per_mol_of_atoms": 3.14, "density_g_per_cm3": 5.04, "volume_Å3_per_atom": 29.83, "magnetic_order": "none", "list_of_orders": [{"order": "parallel spins", "energy_meV_per_magnetic_atom": -3.7}, {"order": "no moments", "energy_meV_per_magnetic_atom": 0}], "dimensions_of_bonding": 3, "is_polar": false, "nearest_neighbours_Å": {"La–C": 2.65, "La–Mg": 3.75}, "neighbours": {"La": "2 C at 2.65 Å (180° apart), 8 La at 3.75 Å and 4 Mg at 3.75 Å", "Mg": "12 La at 3.75 Å [cuboctahedron]", "C": "6 La at 2.65 Å [CLa₆ octahedron]"}, "lowest_mixture_of_other_formulas": [{"formula": "La2C", "space_group": "R-3m", "share_of_atoms": 0.6, "formation_energy_eV_per_atom": -0.223, "structure_is_by_analogy": true}, {"formula": "LaMg", "space_group": "Pm-3m", "share_of_atoms": 0.4, "formation_energy_eV_per_atom": -0.125, "structure_is_from": "the Materials Project"}], "energy_above_that_mixture_meV_per_atom": 53}, "notes_on_the_results": {"notes": ["This is the lowest state found from five collinear starts. The list's distances and energies, per Mg, are from rougher runs with fewer k-points, on the structure relaxed from parallel spins. With the two compared states relaxed and with the full k-points, the lowest of them loses its moments."]}, "run_times": {"relaxation_and_ground_state": ["The learned potential PET-MAD, first guess at the structure, which DFT may not use (5 atoms): 23 s on 4 vCPUs (Intel Xeon).", "r²SCAN single point, 12 runs: from 5 s (5 atoms, 256 k-points, light settings) to 26 s (5 atoms, 686 k-points, spin-polarised) on 4 vCPUs (AMD EPYC), summing to 2.5 min.", "r²SCAN relaxation (5 atoms, 256 k-points, 4 steps): 8 s on 4 vCPUs (AMD EPYC).", "r²SCAN single point with band energies (5 atoms, 500 k-points, bands at 68 k-points): 12 s on 4 vCPUs (AMD EPYC).", "Together these used 13 vCPU-minutes."]}}